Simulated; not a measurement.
{"formula": "Ni3Se4O10Cl2", "space_group": "C2/m", "property": "band gap and magnetic moments under pressure", "method": {"name": "r²SCAN+U (U = 2.4 eV on Ni), from cells of slightly less and more volume with the shape and atoms relaxed, at 0 K", "program": "dft", "known_error": "In our tests of r²SCAN on nine mostly stiff crystals without moments, the gap's dE/d ln V was on average 1.0 eV from the measured one and its dE/dP 7 meV per GPa, though a soft crystal's error per GPa can be many times that, and those tests say nothing of a magnet's slopes."}, "notes": ["The remaining notes are on the crystal's structure and ground state.", "In our tests on oxides of divalent Mn or Ni, the gap in r²SCAN with a U was mostly too narrow, by up to 1.8 eV.", "r²SCAN+U can choose the wrong magnetic order, or give one to a crystal that really has none."], "caution": "Some of these results are doubtful; see the notes after them.", "values": {"gap_slope_with_pressure_meV_per_GPa": null, "gap_slope_with_log_volume_eV": null, "least_direct_gap_slope_with_log_volume_eV": -2.51, "log_moment_slope_with_log_volume": 0.01, "hydrostatic_bulk_modulus_GPa": 45.9}, "structure": {"cell": {"a": 7.263, "b": 13.847, "c": 5.771, "beta": 106.79}, "sites": [["Ni", "2a", 0, 0, 0], ["Ni", "4h", 0, 0.1272, 0.5], ["Se", "8j", 0.1517, 0.338, 0.7769], ["Cl", "4i", 0.2031, 0, 0.7438], ["O", "4h", 0, 0.3879, 0.5], ["O", "8j", 0.1405, 0.1095, 0.2345], ["O", "8j", 0.1854, 0.2236, 0.7109]], "relaxed_in": "r²SCAN+U (U = 2.4 eV on Ni)", "starting_structure": "a calculated one from the Materials Project"}, "ground_state": {"method": "r²SCAN+U", "program": "dft", "energy_above_hull_meV_per_atom": 0, "band_gap_eV": 3.49, "magnetic_order": "ferrimagnetic"}, "notes_on_the_results": {"notes": ["With 2% less and more volume (steps of 0.02 in ln V), and the shape and atoms relaxed, in the same magnetic order, the pressure changes by +0.97 and −0.87 GPa, which is a bulk modulus of 45.9 GPa. Each 1% of volume changes a by 0.54%, b by 0.18% and c by 0.37%, and the angles too.", "The r²SCAN+U gap changes by −7 meV when squeezed and by −3 meV when stretched. Those make no single slope, as the bottom of the conduction bands moves to another k-point when stretched. The squeezed side alone gives a dE/d ln V of 0.37 eV and the stretched side −0.15, and neither counts as a result.", "The least direct gap changes by +49 meV when squeezed and by −52 meV when stretched, so its dE/d ln V is −2.51 eV and its dE/dP is 54.7 meV per GPa.", "The integral of the spin density's size, which is 0.31 μB per atom, changes by −0.03% when squeezed and by +0.02% when stretched, so d ln m/d ln V is 0.01. The net moment doesn't change."]}, "run_times": {"this_property": ["r²SCAN+U relaxation in a fixed cell, 9 runs (19 atoms, 150 k-points, spin-polarised): from 35 s (2 steps) to 69 s (6 steps) on 16 vCPUs (AMD EPYC), summing to 7.6 min.", "r²SCAN+U single point with band energies, 3 runs (19 atoms, 150 k-points, bands at 50 k-points, spin-polarised): 24 to 39 s each on 16 vCPUs (AMD EPYC), summing to 92 s.", "Together these used 2.4 vCPU-hours."]}}